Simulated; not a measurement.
{"formula": "CaSnO3", "space_group": "Imma", "property": "Seebeck coefficient against doping and temperature", "of": {"carriers": "electrons"}, "method": {"name": "Boltzmann equation at a constant relaxation time, on HSE06's bands with spin–orbit coupling, as our own script fitted them to its levels and r²SCAN's", "program": "The DFT code and BoltzTraP2 26.3.1", "known_error": "In our only tests with gaps over 1 eV in r²SCAN, on three oxides and TiCoSb, whose gaps reach 2.2 eV, it fell short of all 14 measured coefficients, typically by a third."}, "notes": ["BoltzTraP2 interpolated the bands from 200 k-points that symmetry leaves distinct, and misses further points near the edges by about 2 meV.", "Each mass is that of one parabolic band with as many electrons and the same conductivity or Seebeck coefficient.", "The values without an axis are for grains of all orientations side by side.", "While one sign of carrier conducts, the coefficient depends on how the relaxation time changes with energy, and not on its length. The second set of values has scattering in proportion to the density of states, which in doped crystals missed measurements by more, nearly always falling short, and sometimes had the wrong sign.", "The highest power factor is sought among the dopings of 10¹⁷ to 10²¹ per cm³ that give the coefficient the carriers' own sign, and leave the Fermi level within 0.5 eV of the gap.", "Doping only moves the Fermi level in the static crystal's bands, which is crude at 10²¹ per cm³. Phonon drag and polarons are left out, and whether the crystal can be so doped or so heated isn't calculated.", "The remaining notes are on the crystal's structure and ground state.", "The gap in r²SCAN is typically 20 to 30% too narrow, by our tests."], "caution": "Some of these results are doubtful; see the notes after them.", "values": {"net_doping_per_cm3": [1e+18, 1e+19, 1e+20, 1e+21], "seebeck_coefficient_microvolt_per_K": {"300 K": [-364, -178, -52, null], "600 K": [-454, -260, -97, null], "900 K": [-508, -312, -135, null]}, "seebeck_coefficient_with_scattering_by_density_of_states_microvolt_per_K": {"300 K": [-316, -138, -32, null], "600 K": [-406, -215, -65, null], "900 K": [-458, -264, -96, null]}, "seebeck_coefficient_by_axis_microvolt_per_K": {"a": {"300 K": [-364, -178, -52, null], "600 K": [-454, -260, -97, null], "900 K": [-508, -312, -135, null]}, "b": {"300 K": [-364, -177, -51, null], "600 K": [-454, -260, -97, null], "900 K": [-507, -311, -134, null]}, "c": {"300 K": [-365, -178, -52, null], "600 K": [-455, -261, -98, null], "900 K": [-509, -313, -136, null]}}, "conductivity_over_relaxation_time_1e18_per_ohm_m_s": {"300 K": [0.076, 0.76, 7.2, null], "600 K": [0.075, 0.74, 7.1, null], "900 K": [0.073, 0.72, 7.0, null]}, "conductivity_over_relaxation_time_by_axis_1e18_per_ohm_m_s": {"a": {"300 K": [0.087, 0.87, 8.2, null], "600 K": [0.085, 0.85, 8.1, null], "900 K": [0.083, 0.83, 8.0, null]}, "b": {"300 K": [0.077, 0.77, 7.2, null], "600 K": [0.075, 0.75, 7.1, null], "900 K": [0.073, 0.73, 7.0, null]}, "c": {"300 K": [0.064, 0.64, 6.1, null], "600 K": [0.063, 0.63, 6.1, null], "900 K": [0.062, 0.62, 6.0, null]}}, "fermi_level_above_the_conduction_band_bottom_eV": {"300 K": [-0.04, 0.03, 0.21, null], "600 K": [-0.14, -0.01, 0.19, null], "900 K": [-0.26, -0.08, 0.18, null]}, "conductivity_mass_in_electron_masses": {"300 K": [0.37, 0.37, 0.39, null], "600 K": [0.38, 0.38, 0.4, null], "900 K": [0.39, 0.39, 0.4, null]}, "seebeck_mass_in_electron_masses": {"300 K": [0.37, 0.37, 0.37, null], "600 K": [0.37, 0.37, 0.38, null], "900 K": [0.37, 0.37, 0.38, null]}, "highest_power_factor_over_relaxation_time_1e10_W_per_m_K2_s": {"300 K": 2.5, "600 K": 7.0, "900 K": 13}, "doping_at_that_power_factor_per_cm3": {"300 K": 2e+19, "600 K": 6e+19, "900 K": 1e+20}, "seebeck_coefficient_at_that_power_factor_microvolt_per_K": {"300 K": -130, "600 K": -132, "900 K": -133}, "gap_of_these_bands_eV": 3.98}, "structure": {"cell": {"a": 5.64, "b": 7.916, "c": 5.608}, "sites": [["Ca", "4e", 0, 0.25, 0.4782], ["Sn", "4a", 0, 0, 0], ["O", "4e", 0, 0.25, 0.8907], ["O", "8g", 0.25, 0.0618, 0.25]], "relaxed_in": "r²SCAN", "starting_structure": "a calculated one from the Open Quantum Materials Database"}, "ground_state": {"method": "r²SCAN", "program": "dft", "energy_above_hull_meV_per_atom": 30, "magnetic_order": "none"}, "notes_on_the_results": {"notes": ["The bands are r²SCAN's, corrected by a fit to HSE06's own levels at 76 k-points. Near the edges the fit misses a point that is left out of it by about 8 meV, on average.", "The bands have a gap of 3.98 eV, against a gap of 3.04 eV in r²SCAN with spin–orbit coupling.", "Within 0.3 eV of their bottom, the conduction bands have minima at Γ (one valley).", "A null Seebeck coefficient at one doping is where the Fermi level would lie over 0.5 eV beyond the gap, which wasn't calculated.", "The remaining notes are on the crystal's structure and ground state.", "The crystal lies 30 meV per atom above another structure of this formula, a measured one (COD 9015404) in space group Pnma."]}, "run_times": {"this_property": ["r²SCAN+SOC single point with band energies, 4 runs (10 atoms, 4×4×4 k-mesh): from 6 s (bands at 28 k-points) to 41 s (bands at 116 k-points) on 16 vCPUs, summing to 64 s.", "r²SCAN+SOC single point with band energies, 2 runs (10 atoms, 4×4×4 k-mesh): 12 s (bands at 9 k-points) and 13 s (bands at 8 k-points) on 4 vCPUs (Intel Xeon).", "Gaussian-process model of a hybrid's correction to the bands, 4 runs: 1 to 2 s each on 4 vCPUs (Intel Xeon), summing to 7 s.", "HSE06+SOC single point with band energies, 3 runs (10 atoms, 3×3×3 k-mesh, light settings): from 24 s (bands at 20 k-points) to 95 s (bands at 28 k-points) on 16 vCPUs, summing to 2.4 min.", "BoltzTraP2, band interpolation and Boltzmann transport (10 atoms, 10 bands, 200 irreducible k-points): 7 s on 4 vCPUs (Intel Xeon).", "BoltzTraP2, band interpolation and search for valleys (10 atoms, 10 bands, 200 irreducible k-points): 3 s on 4 vCPUs (Intel Xeon).", "Together these used 59 vCPU-minutes."]}}